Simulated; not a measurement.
{"material": "amorphous In₇₂Zn₁₆Sn₁₂ oxide", "family": "amorphous oxide semiconductors", "design": {"base": "In", "second": "Zn", "second_percent": 16, "third": "Sn", "third_percent": 12, "fourth": null, "fourth_percent": 0}, "nominal_atomic_percent": {"In": 29.03, "O": 59.68, "Sn": 4.84, "Zn": 6.45}, "method": "One cell of this glass, which learned potentials quenched from the melt and DFT then relaxed. One cell's values scatter about the glass's. Springs kept the hot anions from pairing. So fast a quench leaves more disorder than a real glass has, and the composition may really crystallise or unmix. VASP then calculated the cells in r²SCAN+rVV10 at one k-point, without spin. A cell counts as relaxed if no force is over 0.15 eV/Å. A learned potential proposes how the ions follow a strain or a field, and directions in which it slides are pinned. That can leave one cell's modulus a fifth too high. The moduli are Voigt's averages, an upper bound. Neighbours are counted within 1.32 times the cation's usual distance to its three nearest anions, and their means are over the cations. The mean bond length averages each kind of bond's median. The formation energy is from the elements' crystals and molecules, whose runs had their own cutoff and k-meshes, with no correction. The electrons' responses are plain r²SCAN's. ε∞ is from our DFT code, by perturbation theory on a 3×3×3 mesh, with the cells as VASP had relaxed them. The ions' part of κ is VASP's, with Born charges from a finite field at one k-point. The spectrum is VASP's, of independent electrons on a 3×3×3 mesh, with the empty bands raised by HSE06's shift. Tauc's line is fitted where α is 30,000 to 200,000 per cm, and no gap is given where it ends well below the cells' lowest transitions. The index is at 633 nm, from our DFT code's ε∞, with that spectrum's dispersion.", "check_against_measurements": {"summary": "Against measurements on dense films and bulk glasses of oxides and oxynitrides, this method's mean error, and its root-mean-square error in a change, were: density 1% low and 5% (45 cases); Young's modulus 18% low and 21% (29 cases); index 1% high and 3% (34 cases); dielectric constant κ 3% low and 37% (76 cases); Tauc gap 13% low and 23% (31 cases, and 1 with no value). Over amorphous materials of all sorts, they were 1% high and 2% for 50 bond lengths, and 1% high and 13% for 53 coordination numbers. No formation energy or thermal conductivity was compared. Those cases had ε∞ from VASP's finite field at one k-point, so the index and κ with our DFT code's ε∞ haven't been compared with measurements.", "properties": {"density": {"bar": "met", "least_change_taken_as_resolved": "12%"}, "Young's modulus": {"bar": "missed, with an error in a change of 21% (23% among films), against a bar of 11% and 64% for predicting no change", "least_change_taken_as_resolved": "26%"}, "refractive index": {"bar": "missed, with an error in a change of 4.1% among films, against a bar of 3.5% and 19% for predicting no change", "least_change_taken_as_resolved": "7%"}, "dielectric constant κ": {"bar": "missed, with an error in a change of 37% (45% among films), against a bar of 15% and 90% for predicting no change", "least_change_taken_as_resolved": "57%"}, "mean bond length": {"bar": "missed, with an error in a change of 2.7% among films, against a bar of 2% and 22% for predicting no change", "least_change_taken_as_resolved": "4%"}, "mean coordination number": {"bar": "missed, with an error in a change of 13% (15% among films), against a bar of 10% and 69% for predicting no change", "least_change_taken_as_resolved": "17%"}}}, "atoms_in_the_cell": {"In": 30, "O": 62, "Sn": 5, "Zn": 7}, "density_g_per_cm3": 6.775, "youngs_modulus_gpa": 103.059, "mean_coordination": 5.452, "mean_bond_length_angstrom": 2.134, "formation_energy_ev_per_atom": -1.755, "static_dielectric_constant": 16.882, "refractive_index": 2.229, "bulk_modulus_gpa": 114.775, "shear_modulus_gpa": 38.16, "electronic_dielectric_constant": 4.591, "hse06_gap_between_levels_at_gamma_ev": 1.954, "failures": [], "structure_from_the_learned_potential": {"cubic_cell_side_angstrom": 11.063, "positions_angstrom": {"In": [[8.034, 8.962, 11.04], [3.721, 3.426, 3.561], [9.004, 7.168, 6.069], [5.286, 10.888, 9.946], [5.971, 8.06, 8.355], [9.852, 6.343, 2.665], [0.058, 10.46, 6.851], [3.217, 9.827, 7.402], [3.371, 0.07, 4.372], [10.595, 4.191, 8.664], [4.487, 1.91, 7.04], [5.239, 3.117, 10.873], [1.095, 8.618, 4.512], [1.115, 2.23, 6.137], [8.422, 3.534, 0.708], [9.312, 3.882, 5.281], [10.038, 1.036, 10.521], [2.266, 6.291, 2.372], [8.576, 9.385, 3.047], [1.509, 3.547, 0.727], [2.559, 8.43, 10.175], [0.25, 9.332, 1.492], [6.077, 9.563, 5.437], [6.826, 6.054, 3.585], [3.732, 6.844, 5.516], [5.044, 6.217, 0.413], [7.665, 2.218, 8.173], [6.046, 5.023, 6.431], [10.617, 1.496, 3.168], [6.016, 0.324, 2.356]], "O": [[5.679, 7.0, 2.174], [4.604, 8.461, 6.694], [2.462, 6.842, 8.734], [2.613, 5.115, 4.272], [8.801, 2.548, 9.86], [1.244, 4.772, 9.934], [2.143, 10.223, 2.584], [2.001, 10.136, 5.626], [4.302, 9.049, 9.29], [10.398, 10.421, 3.041], [3.345, 7.497, 0.873], [4.13, 1.413, 2.867], [6.955, 9.837, 9.369], [6.859, 4.701, 10.918], [0.586, 2.305, 10.107], [9.44, 3.182, 7.255], [9.265, 7.981, 1.467], [0.64, 8.04, 10.866], [3.075, 2.154, 5.307], [1.295, 0.92, 7.675], [7.477, 8.636, 6.788], [7.629, 0.585, 6.936], [6.491, 7.4, 10.452], [0.26, 3.406, 4.636], [8.365, 7.549, 4.0], [5.998, 1.759, 9.528], [0.472, 5.278, 1.57], [4.681, 0.032, 6.077], [4.617, 10.768, 0.826], [6.872, 6.123, 8.087], [9.967, 10.182, 0.083], [1.94, 10.805, 10.74], [6.184, 3.046, 6.947], [8.312, 4.828, 2.508], [7.393, 10.159, 1.492], [10.34, 5.835, 4.693], [3.036, 7.765, 3.758], [1.298, 9.177, 8.264], [6.533, 2.357, 1.49], [5.664, 4.103, 4.048], [4.31, 4.864, 10.097], [0.545, 7.642, 2.792], [3.258, 2.163, 0.031], [10.625, 0.895, 5.367], [7.425, 10.715, 4.222], [9.819, 2.139, 1.328], [1.231, 4.205, 7.151], [3.185, 2.922, 8.416], [9.566, 5.125, 10.386], [4.003, 5.246, 6.923], [5.736, 6.758, 5.177], [4.969, 9.878, 3.596], [8.628, 2.333, 4.059], [10.446, 8.77, 5.816], [1.641, 7.041, 5.965], [8.998, 7.827, 9.523], [7.901, 5.319, 5.512], [1.448, 1.948, 2.162], [3.799, 0.435, 8.546], [9.909, 10.661, 8.556], [3.287, 4.476, 1.712], [10.321, 6.158, 7.541]], "Sn": [[0.996, 5.211, 5.42], [2.911, 4.913, 8.61], [2.222, 1.374, 9.404], [2.831, 0.591, 1.355], [7.925, 6.108, 9.766]], "Zn": [[4.354, 8.453, 2.454], [0.145, 6.19, 10.88], [7.069, 3.115, 3.236], [8.207, 10.094, 7.889], [8.57, 0.816, 5.323], [0.805, 7.309, 7.75], [10.589, 9.081, 9.54]]}}, "structure_relaxed_by_dft": {"cubic_cell_side_angstrom": 11.038, "positions_angstrom": {"In": [[8.014, 8.934, 11.004], [3.705, 3.422, 3.554], [8.975, 7.151, 6.063], [5.28, 10.848, 9.95], [5.959, 8.031, 8.336], [9.835, 6.33, 2.651], [0.052, 10.44, 6.841], [3.203, 9.796, 7.4], [3.366, 0.076, 4.378], [10.584, 4.145, 8.669], [4.494, 1.882, 7.034], [5.232, 3.105, 10.845], [1.085, 8.615, 4.491], [1.12, 2.226, 6.124], [8.41, 3.519, 0.718], [9.293, 3.871, 5.265], [10.018, 1.025, 10.483], [2.258, 6.287, 2.365], [8.561, 9.365, 3.021], [1.511, 3.552, 0.726], [2.554, 8.386, 10.146], [0.283, 9.342, 1.472], [6.057, 9.478, 5.401], [6.818, 6.056, 3.572], [3.72, 6.839, 5.492], [5.033, 6.187, 0.415], [7.652, 2.218, 8.156], [6.028, 5.014, 6.394], [10.598, 1.501, 3.166], [6.013, 0.329, 2.371]], "O": [[5.665, 6.985, 2.166], [4.577, 8.427, 6.697], [2.456, 6.825, 8.694], [2.601, 5.108, 4.256], [8.783, 2.551, 9.841], [1.256, 4.774, 9.921], [2.126, 10.223, 2.605], [1.99, 10.115, 5.626], [4.299, 9.013, 9.294], [10.382, 10.404, 3.027], [3.336, 7.477, 0.87], [4.135, 1.42, 2.869], [6.942, 9.806, 9.342], [6.846, 4.678, 10.892], [0.569, 2.321, 10.056], [9.423, 3.17, 7.237], [9.217, 7.935, 1.442], [0.644, 8.023, 10.85], [3.075, 2.147, 5.295], [1.298, 0.913, 7.659], [7.461, 8.61, 6.777], [7.585, 0.59, 6.916], [6.484, 7.368, 10.426], [0.266, 3.401, 4.621], [8.35, 7.544, 3.996], [5.994, 1.74, 9.509], [0.472, 5.263, 1.576], [4.68, 0.008, 6.072], [4.594, 10.73, 0.849], [6.873, 6.094, 8.053], [9.931, 10.154, 0.09], [1.893, 10.801, 10.749], [6.164, 3.052, 6.953], [8.292, 4.813, 2.5], [7.357, 10.131, 1.474], [10.318, 5.833, 4.674], [3.025, 7.765, 3.74], [1.274, 9.155, 8.265], [6.519, 2.348, 1.496], [5.639, 4.115, 4.06], [4.31, 4.851, 10.054], [0.536, 7.644, 2.769], [3.247, 2.164, 0.032], [10.603, 0.891, 5.354], [7.398, 10.682, 4.203], [9.823, 2.131, 1.319], [1.24, 4.191, 7.143], [3.186, 2.906, 8.392], [9.554, 5.106, 10.38], [3.996, 5.239, 6.89], [5.738, 6.804, 5.156], [4.949, 9.855, 3.59], [8.608, 2.323, 4.046], [10.417, 8.75, 5.813], [1.632, 7.042, 5.948], [8.994, 7.801, 9.477], [7.88, 5.307, 5.486], [1.462, 1.97, 2.176], [3.788, 0.417, 8.551], [9.88, 10.676, 8.541], [3.305, 4.482, 1.698], [10.295, 6.111, 7.51]], "Sn": [[0.99, 5.208, 5.419], [2.907, 4.896, 8.577], [2.214, 1.374, 9.387], [2.828, 0.604, 1.368], [7.918, 6.082, 9.736]], "Zn": [[4.346, 8.449, 2.424], [0.142, 6.184, 10.854], [7.045, 3.118, 3.243], [8.186, 10.08, 7.864], [8.54, 0.803, 5.309], [0.78, 7.29, 7.729], [10.565, 9.066, 9.516]]}}, "run_times": ["r²SCAN response to a field in our DFT code, 4 runs (97 to 104 atoms): 33 to 34 s each on one H100."]}